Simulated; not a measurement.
{"formula": "Ba2Pd2Zn", "space_group": "C2/c", "property": "plasma frequency and Fermi velocity", "method": {"name": "r²SCAN", "program": "The DFT code and BoltzTraP2 26.3.1", "known_error": "In our tests on 28 metals, its plasma frequencies missed the measured ones by 13% in the median and were mostly too high, most of all in the magnets Fe and FeSn, at 1.7 and 2.6 times the measured."}, "notes": ["BoltzTraP2 interpolated the bands from 608 irreducible k-points. The sums over the Fermi surface are at 300 K, without spin–orbit coupling. The plasma frequency is Drude's, unscreened. All electrons are taken to have one mean free path λ, which isn't calculated. Correlations that make electrons heavier are left out."], "values": {"plasma_frequency_eV": 2.77, "rms_fermi_velocity_1e5_m_per_s": 3.59, "resistivity_times_mean_free_path_1e-16_ohm_m2": 24.5, "lowest_plasma_frequency_eV": 2.17, "highest_plasma_frequency_eV": 3.11, "resistivity_times_mean_free_path_along_best_axis_1e-16_ohm_m2": 19.7, "resistivity_times_mean_free_path_along_worst_axis_1e-16_ohm_m2": 39.6}, "structure": {"cell": {"a": 10.393, "b": 6.242, "c": 8.379, "beta": 103.47}, "sites": [["Ba", "8f", 0.1509, 0.1348, 0.1497], ["Pd", "8f", 0.1233, 0.3736, 0.5054], ["Zn", "4e", 0, 0.6139, 0.25]], "relaxed_in": "r²SCAN", "starting_structure": "a calculated one from the Alexandria database"}, "ground_state": {"method": "r²SCAN", "program": "dft", "energy_above_hull_meV_per_atom": 31, "magnetic_order": "none"}, "notes_on_the_results": {"notes": ["The plasma frequency is 3.11 eV at 13° from a, 2.95 along b and 2.17 at 13° from the normal to the ab plane, with a root mean square of 2.77. On their own k-mesh, these sums have 0.60 states per eV and atom at the Fermi level.", "The resistivity times λ is 19.7 × 10⁻¹⁶ Ω m² at 10° from a, 21.6 along b and 39.6 at 10° from the normal to the ab plane, with a harmonic mean of 24.5."]}, "run_times": {"this_property": ["r²SCAN single point with band energies, 5 runs (10 atoms, 192 k-points): from 20 s (bands at 320 k-points) to 59 s (bands at 608 k-points) on 16 vCPUs, summing to 2.9 min.", "BoltzTraP2, band interpolation and Boltzmann transport, 3 runs (10 atoms, 6 bands): from 4 s (85 irreducible k-points) to 5 s (608 irreducible k-points) on 4 vCPUs (AMD EPYC), summing to 13 s.", "Together these used 47 vCPU-minutes."]}}